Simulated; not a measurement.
{"formula": "Fe2Pd3", "space_group": "Cmcm", "property": "electric field gradients and quadrupole couplings", "method": {"name": "r²SCAN", "program": "our DFT code", "known_error": "In our tests on 74 crystals, none a known magnet or with a U, 83 quadrupole couplings lay typically 10% from the measured ones, but small ones can be far off, and in four salts with nearly degenerate d orbitals Fe's Mössbauer splittings were mostly 1.6 to 3 times too large."}, "notes": ["The gradients are for atoms at rest. Vzz is the tensor's principal value of largest size. A coupling is the size of eQVzz/h, for the isotope's tabulated quadrupole moment Q (Stone, IAEA, INDC(NDS)-0833, 2021). A site's number counts its element's sites in the structure's order.", "The gradients are those of the magnetic state, whose order, uneven filling of the orbitals or slight distortion can give a site a gradient or an asymmetry that the structure's symmetry forbids. Where it makes a site's atoms differ, the largest is given. An NQR line leaves out the hyperfine field of that order, which would split it.", "The remaining notes are on the crystal's structure and ground state.", "r²SCAN puts the magnetic metals Cr, Fe and Co too low in energy beside many of their compounds, so one that has been made can seem unstable, most of all where that element is among its competing phases.", "r²SCAN can give a metal moments that are too large, or that the real one lacks, and can choose the wrong order."], "caution": "Some of these results are doubtful; see the notes after them.", "values": {"sites": {"Fe": {"Vzz_1e21_V_per_m2": 0.64, "asymmetry": 0.07}, "Pd1": {"Vzz_1e21_V_per_m2": -2.58, "asymmetry": 0.27, "Vzz_axis": "along a (towards a neighbouring Pd)", "isotope": "105Pd", "quadrupole_coupling_size_MHz": 41.2, "highest_NQR_line_MHz": 12.2}, "Pd2": {"Vzz_1e21_V_per_m2": -2.38, "asymmetry": 0.17, "Vzz_axis": "along a (along its bonds to Fe and Pd)", "isotope": "105Pd", "quadrupole_coupling_size_MHz": 38.0, "highest_NQR_line_MHz": 11.3}}}, "structure": {"cell": {"a": 14.095, "b": 4.524, "c": 4.443}, "sites": [["Fe", "8g", 0.1031, 0.2101, 0.25], ["Pd", "4c", 0, 0.7051, 0.25], ["Pd", "8g", 0.1937, 0.7061, 0.25]], "relaxed_in": "r²SCAN", "starting_structure": "a calculated one from the Alexandria database"}, "ground_state": {"method": "r²SCAN", "program": "our DFT code", "energy_above_hull_meV_per_atom": 32, "magnetic_order": "ferromagnetic"}, "repeats": [{"of": "a calculation of field gradients", "report": ["Electric field gradients at Pd, by VASP in r²SCAN, for the crystal at rest. Vzz is the tensor's principal value of largest size, in 10²¹ V/m², and η its asymmetry. C_Q is the size of eQVzz/h, for ¹⁰⁵Pd, which has spin 5/2 and Q = +660 mb. Every atom is held where it was in our DFT code's calculation of the field gradients.", "Pd1: Vzz = −2.60 along a (towards a neighbouring Pd) and η = 0.29, so ¹⁰⁵Pd has C_Q = 41.5 MHz and its highest NQR line at 12.3 MHz.", "Pd2: Vzz = −2.45 along a (along its bonds to Fe and Pd) and η = 0.18, so ¹⁰⁵Pd has C_Q = 39.1 MHz and its highest NQR line at 11.7 MHz.", "Of these sites Pd1 counts, since its gradient is the largest.", "Vzz at other sites: Fe +0.69.", "In our tests in r²SCAN, gradients of over 10²¹ V/m² differed between the two codes by 2.5% in the median, and by 14% or more at one site in ten.", "The number of sites follows from the structure, which the repeat holds, so it isn't checked."]}], "notes_on_the_results": {"notes": ["By Löwdin's projections, Pd1's d orbitals hold 9.37 electrons, and dxy + dx²−y² − (dxz + dyz)/2 − dz² is +0.01, with z along the axis of Vzz; Pd2's d orbitals hold 9.37 electrons, and dxy + dx²−y² − (dxz + dyz)/2 − dz² is +0.01, with z along the axis of Vzz. These counts move charge from anions to cations, so they compare only between sites with like neighbours, and to about 0.03 electron. A positive imbalance makes Vzz more positive, but uneven p orbitals, which aren't counted, often outweigh it.", "The gradient at Pd1 and Pd2 is what is left of large parts that cancel. In our repeats of gradients over 0.3 × 10²¹ V/m² that passed our other checks, our DFT code's and VASP's sizes differed by over a quarter at 3 of 36 sites of Pd and 12 of 55 of Pt.", "At Fe, a coarser mesh of k-points may change the gradient by up to a quarter, or by 0.04 × 10²¹ V/m² where it is small."]}, "run_times": {"this_property": ["Our DFT code, r²SCAN single point with electric field gradients, 2 runs (10 atoms, spin-polarised): 64 s (1,344 k-points) and 2.3 min (2,808 k-points) on 16 vCPUs (AMD EPYC).", "Our DFT code, r²SCAN single point (10 atoms, 648 k-points, spin-polarised): 50 s on 16 vCPUs (AMD EPYC).", "Together these used 67 vCPU-minutes."]}}